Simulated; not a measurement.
{"formula": "Rh2PdSn", "space_group": "Fm-3m", "property": "magnetic ground state among collinear orders", "method": {"name": "r²SCAN", "program": "dft", "known_error": "On metals with no moment on V to Ni or in an f shell in our tests, it told rightly whether a magnet has a net moment or is an antiferromagnet in 4 of 7, gave moments to 7 of 18 that have no magnetic order, and made weak magnets' moments several times too large. Its competing phases and elements may have used any of our builds. Put on one zero, their energies agreed within 0.13 meV per atom in nine of ten, but about one magnetic run in fifty ended in another state."}, "notes": ["The moments are spins alone, and a site's is that within a sphere whose radius is about 0.4 of its atom's shortest bond.", "The values with spin–orbit coupling rest on a further run, with no atom moved and the spins started along c. All the others leave it out.", "The magnetic orders were compared without spin–orbit coupling, which is strong on Rh, and can change which is lowest."], "caution": "Some of these results are doubtful; see the notes after them.", "structure": {"cell": {"a": 6.281}, "sites": [["Rh", "8c", 0.25, 0.25, 0.25], ["Pd", "4a", 0, 0, 0], ["Sn", "4b", 0.5, 0.5, 0.5]], "relaxed_in": "r²SCAN", "starting_structure": "a calculated one from the Alexandria database"}, "values": {"magnetic_order": "ferromagnetic", "kind_of_order_is_decided_in_this_method": true, "net_moment_μB_per_formula_unit": 0.72, "magnetisation_T": 0.13, "site_moments_μB": {"Rh": 0.31, "Pd": 0.15}, "spin_polarisation_at_fermi_level_percent": -67, "with_spin_orbit": {"sizes_of_spin_moments_μB": {"Rh": 0.29, "Pd": 0.14}, "net_spin_moment_μB_per_formula_unit": 0.67}, "without_it_on_the_same_k_points": {"sizes_of_spin_moments_μB": {"Rh": 0.31, "Pd": 0.15}, "net_spin_moment_μB_per_formula_unit": 0.73}, "list_of_orders": [{"order": "parallel spins", "energy_meV_per_magnetic_atom": 0}, {"order": "no moments", "energy_meV_per_magnetic_atom": 8.6}]}, "ground_state": {"method": "r²SCAN", "program": "dft", "energy_above_hull_meV_per_atom": 89}, "notes_on_the_results": {"notes": ["By their coarse meshes of k-points, the list's energies can be several meV off.", "The polarisation is averaged over about 0.1 eV, and is negative since it favours the minority spin.", "DFT often gives a metal weak moments that the real one lacks, so this one's may not be real.", "This is the lowest state found from eight collinear starts. The list's distances and energies, per Rh, are from rougher runs with fewer k-points, on the structure relaxed from parallel spins. With the two compared states relaxed and with the full k-points, the best other state lies 8.7 meV per Rh higher."]}}